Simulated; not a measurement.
{"formula": "Tl2Ag2GeTe4", "space_group": "Fmm2", "property": "electric field gradients and quadrupole couplings", "method": {"name": "r²SCAN+rVV10", "program": "dft", "known_error": "In our tests on 74 crystals, 83 quadrupole couplings of various elements lay typically 10% from the measured ones, and within 25% four times in five, though small ones can be far off."}, "notes": ["The gradients are for atoms at rest. Vzz is the tensor's principal value of largest size. A coupling is the size of eQVzz/h, for the isotope's tabulated quadrupole moment Q (Stone, IAEA, INDC(NDS)-0833, 2021). A site's number counts its element's sites in the structure's order.", "Spin–orbit coupling is left out, which can move the gradients at and beside Tl and Te. In our tests it moved some heavy elements' by next to nothing, and Bi's in Bi₂Se₃ by over half.", "We haven't compared a gradient at Tl with measurement, so the known error doesn't cover it.", "The remaining notes are on the crystal's structure and ground state.", "r²SCAN+rVV10 puts Cu's and Ag's filled d levels too high, so such a compound's gap is typically 0.6 to 1.1 eV too narrow, and can close."], "structure": {"cell": {"a": 11.772, "b": 12.237, "c": 7.399}, "sites": [["Tl", "8b", 0.25, 0.25, 0], ["Ag", "8c", 0, 0.1161, 0.097], ["Ge", "4a", 0, 0, 0.5175], ["Te", "8c", 0, 0.1677, 0.7352], ["Te", "8d", 0.1749, 0, 0.2983]], "relaxed_in": "r²SCAN+rVV10", "starting_structure": "a calculated one, made by putting other elements into a structure from the Materials Project or the Crystallography Open Database and relaxing it with the learned potential PET-OMat"}, "values": {"sites": {"Tl": {"Vzz_1e21_V_per_m2": -5.9, "asymmetry": 0.79}, "Ag": {"Vzz_1e21_V_per_m2": -3.01, "asymmetry": 0.27}, "Ge": {"Vzz_1e21_V_per_m2": -1.1, "asymmetry": 0.77, "Vzz_axis": "along a", "isotope": "73Ge", "quadrupole_coupling_size_MHz": 5.2, "highest_NQR_line_MHz": 0.823}, "Te1": {"Vzz_1e21_V_per_m2": 42.7, "asymmetry": 0.55}, "Te2": {"Vzz_1e21_V_per_m2": 42.0, "asymmetry": 0.12}}}, "ground_state": {"method": "r²SCAN+rVV10", "program": "dft", "energy_above_hull_meV_per_atom": 0, "magnetic_order": "none"}, "notes_on_the_results": {"notes": ["By Löwdin's projections, Ge's p orbital along the axis of Vzz holds 0.82 electrons, and the two across it 0.82 each on average. These counts move charge from anions to cations, so they compare only between sites with like neighbours, and to about 0.03 electron. In our tests an imbalance of under 0.2 electron followed the gradient poorly."]}, "run_times": {"this_property": ["r²SCAN+rVV10 single point with electric field gradients (9 atoms, 189 k-points): 43 s on 4 vCPUs (Intel Xeon).", "r²SCAN+rVV10 single point (9 atoms, 189 k-points): 61 s on 4 vCPUs (Intel Xeon).", "Together these used 6.9 vCPU-minutes."]}}